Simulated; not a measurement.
{"property": "binding of a point defect to a dislocation", "host": "AlAs", "host_structure": "zinc-blende", "dislocation": "30° Shockley partial", "burgers_vector": "1/6⟨112⟩, 2.32 Å long", "line": "⟨110⟩", "glide_plane": "{111}", "core": "Al core", "form": "glide set, with its core atoms paired along the line", "defect": "Ge in place of Al", "series": ["Substitutes for Al, and its vacancy, at the 30° Shockley partial (Al core) in AlAs, by defect", "Ge in place of Al at the dislocations of AlAs, by dislocation"], "definition": "The defect's energy in the perfect crystal less that at its best place found at the core, each over the same cell without it, so that a positive value means attraction. The defect is defined by the atoms added and removed, and may take any shape. The main value has the Fermi level at the middle of each method's own gap, and on each side the charge that HSE06 makes stable there, among those found. The cores' own bands keep their filling.", "cell": "A periodic cell of 576 atoms, 16.1 Å long along the line, has two straight dislocations of opposite sign, joined by a ribbon of intrinsic stacking fault. Each lies 19 Å from the nearest other, and the cell was strained to cancel its mean stress, except along the line. The two cores are chemically unlike, and can carry opposite charges, which shifts each one's electrostatic potential. One dislocation takes the defect.", "method": "Plane-wave PAW DFT in our DFT code, at 0 K, with no vibrations or spin–orbit coupling. Every run has a cutoff of 330 eV (the middle of its fade, and below the program's default for many elements), with our DFT code's larger frozen core for As, and Gaussian smearing of 0.01 eV. r²SCAN relaxed the structures, at its own lattice. The values in HSE06 and a dielectric-dependent r²SCAN hybrid (12.1% exact exchange, which is 1/ε∞ in r²SCAN) are single points on those. Each supercell's energy follows our DFT code's search for lower electronic states, magnetic ones included. The reference is a perfect supercell of 576 atoms with the same length along the line. Forces are under 0.02 eV/Å, at the k-point (¼, ¼, ¼). Charged cells have Kumagai and Oba's correction, with r²SCAN's static permittivity (a mean of 10.3), and the two cells are aligned by the potential at the atoms farthest from the cores. A charge counts only where our own test finds its carriers bound to the defect, and not spread through the cell or along a core. A carrier that only a hybrid's own relaxation would trap is missed.", "search": "At the core the learned potential PET-MAD made 62 relaxations, from unlike sites and from random leaps. At each charge of the main search another learned potential relaxed 42 starts. DFT relaxed 15 structures: the lowest of those and some sites picked for their strain or bonding, and at other charges its own lowest and some with a bond opened. The perfect crystal was searched likewise, with 8 in DFT.", "known_errors": "This kind of calculation missed its small check against measurements. In Si, r²SCAN binds neutral O 44% and neutral B 90% more strongly than measured, and neutral Au 53% more weakly, though measurements average over sites. A weaker check of sites, mostly against images of nitride alloys, passed with 9 of 10: in eight cases in GaN, AlN and diamond (four from one experiment) r²SCAN puts the solute on the observed side of the core, as its size alone would, and in GaN it picks the dislocation that gathers more Al, but not the one that gathers more Mg. Binding energies in other hosts, and the charge levels, are unchecked. In 15 repeats, a cell with 1.8 times the atoms changed r²SCAN's binding by 0.025 eV (3%) on average, and by up to 0.08 eV (20%) for a charged dopant in GaAs. In 5, a longer line changed it by 0.016 eV (1%) on average. In 29 random cases, two searches from different seeds, one twice as wide and neither with exchanges of atoms, gave main values within 0.05 eV in 25. For a vacancy and an interstitial in SiC they differed by 0.6 and 0.7 eV (19 and 66%). In 6 cases the energy at some charge differed by over 0.1 eV, so the other charges and the levels are less sure. On 67 bindings in 14 semiconductors, r²SCAN in VASP differed by 0.024 eV (2%) on average, and at most by 0.18 eV (43%), for Cu in InP. That leaves out five in which VASP ended in another spin state, and those in which it gave no value. In 58 tests of r²SCAN, PBEsol and RPBE on small cells, these settings gave forces within 0.5% of those at 600 eV with the default cores.", "doubts": ["A charged defect's binding here includes the electrostatic potential of a charged line, which depends on the distance to the other core, and in a real crystal on its screening."], "charge": {"at_the_core": 1, "in_the_perfect_crystal": 1}, "binding_energy_eV": {"r²SCAN": 1.25, "HSE06": 1.2, "dielectric-dependent r²SCAN hybrid": 1.28}, "agreement": "All find attraction. They span 0.08 eV, or 6% of their mean size.", "by_charge": {"+3": {"r²SCAN at the core": "3 As + 1 Al at 2.44–2.60 Å, 0.0 μB, but not stable while the clean core is neutral, so the core itself may hold these carriers", "r²SCAN in the perfect crystal": "not calculated"}, "+2": {"r²SCAN at the core": "3 As + 1 Al at 2.44–2.60 Å, 1.0 μB, but not stable while the clean core is neutral, so the core itself may hold these carriers", "r²SCAN in the perfect crystal": "not calculated"}, "+1": {"r²SCAN at the core": "3 As + 1 Al at 2.44–2.59 Å, 0.0 μB", "r²SCAN in the perfect crystal": "4 As at 2.46 Å, 0.0 μB", "binding_eV": {"r²SCAN": 1.25, "HSE06": 1.2}}, "0": {"r²SCAN at the core": "changes the other dislocation's bonds, probably by passing carriers to it", "r²SCAN in the perfect crystal": "4 As at 2.54 Å, 1.0 μB"}, "−1": {"r²SCAN at the core": "changes the other dislocation's bonds, probably by passing carriers to it", "r²SCAN in the perfect crystal": "4 As at 2.61–2.62 Å, 0.0 μB, and metastable, as freeing carriers to a band gains 0.11 eV"}, "−3": {"r²SCAN at the core": "not calculated", "r²SCAN in the perfect crystal": "leaves electrons in a band"}}, "charge_levels": {"about": "Transitions between the charges that count, in eV above the perfect crystal's valence edge, so with no shallow, hydrogen-like ones. HSE06 has only the charges that r²SCAN makes stable, or nearly so, in or near its gap, at the core or in the crystal. The core's are given only within the window in which the clean core stays neutral, as judged by the clean array's bands and by opening a bond to trap two carriers.", "r²SCAN": {"crystal's_gap": 1.81, "in_the_perfect_crystal": {"+1/0": 1.57}, "window": [0.69, 1.4], "at_the_core": "none found", "binding_eV_with_the_Fermi_level_at_the_window's_ends": [1.25, 1.25]}, "HSE06": {"crystal's_gap": 2.09, "in_the_perfect_crystal": {"+1/0": 1.87}, "window": [0.86, 1.83], "at_the_core": "none found", "binding_eV_with_the_Fermi_level_at_the_window's_ends": [1.2, 1.2]}}, "by_place": {"about": "r²SCAN's binding at each unlike place that it relaxed, with the charge +1 there and in the perfect crystal. It leaves out 1 where the defect didn't hold that charge or the other dislocation changed, which may be lower.", "columns": ["x from the core's middle (Å)", "y", "the clean site's volume (% over the crystal's)", "nearest atoms", "binding (eV)"], "rows": [[0.1, 0.6, 0.9, "3 As + 1 Al at 2.44–2.59 Å", 1.25], [0.1, 0.6, 1.9, "3 As + 1 Al at 2.43–2.59 Å", 1.25], [-1.0, 3.8, -4.9, "4 As at 2.43–2.46 Å", 0.39], [1.9, -2.9, 4.5, "4 As at 2.48–2.52 Å", 0.04], [-9.8, -9.5, 0.1, "4 As at 2.46–2.47 Å", 0.02, "between the dislocations"]]}, "structures_in_r²SCAN": {"about": "Of the main states. Atoms are given in Å from the guest, with z along the line, and at the core y normal to {111}. The crystal's nearest neighbours are 2.46 Å apart. A Löwdin charge depends on its basis, and suits only a comparison of the two places.", "clean_core": {"period_ang": 8.03, "in_8.03_ang_of_line": {"rings_of_3_4_5_or_7_atoms": {"5": 3}, "atoms_without_their_four_usual_neighbours": {"Al bonded to 1 Al and 3 As": 2}}, "shortest_and_longest_bonds_ang": {"Al–As": [2.41, 2.56], "Al–Al": [2.59, 2.59]}, "least_and_greatest_bond_angle_deg": [87, 128]}, "at_the_core": {"ang_from_the_core's_middle": 0.6, "side": "the extra half-plane's (compressed)", "clean_site's_Voronoi_volume_percent_over_the_crystal's": 0.9, "clean_site's_neighbours": {"Al": 1, "As": 3}, "electron's_potential_energy_at_the_clean_site_over_the_far_atoms'_eV": 0.92, "nearest_atoms": "3 As + 1 Al at 2.44–2.59 Å", "ang_off_its_site": 0.1, "host_atoms_that_moved_over_0.3_bonds": 0, "Lowdin_charge_e": 0.11, "moment_added_to_the_cell_muB": 0.0, "charge_correction_eV": 0.07, "atoms": ["Ge 0.00 0.00 0.00", "As 2.13 -1.10 0.46", "As 0.03 2.31 0.83", "As -1.98 -1.04 1.12", "Al -0.06 -0.01 -2.59", "Al -3.31 -0.28 -0.85", "Al -1.15 3.17 -1.13", "Al 3.29 -0.30 -1.58", "As -2.18 -1.12 -2.86", "Al 2.34 3.07 0.67", "As -0.01 2.35 -3.14", "Al 1.81 -3.55 0.03", "Al 3.19 -0.23 2.54", "As -3.39 2.19 -0.97", "As 1.96 -1.07 -3.54", "Al -1.78 -3.50 1.52", "As 3.43 2.18 -1.36", "As -0.55 -4.29 -0.42", "Al -1.14 3.05 2.89"]}, "in_the_perfect_crystal": {"nearest_atoms": "4 As at 2.46 Å", "ang_off_its_site": 0.0, "host_atoms_that_moved_over_0.3_bonds": 0, "Lowdin_charge_e": 0.28, "moment_added_to_the_cell_muB": 0.0, "charge_correction_eV": 0.07, "atoms": ["Ge 0.00 0.00 0.00", "As -2.32 -0.82 0.00", "As 0.00 2.46 0.00", "As 1.16 -0.82 2.01", "As 1.16 -0.82 -2.01", "Al -1.18 3.28 -2.04", "Al 3.51 0.02 1.99", "Al 3.51 0.02 -1.99", "Al -3.48 0.02 -2.04", "Al -3.48 0.02 2.04", "Al -1.18 3.28 2.04", "Al 1.15 -3.31 1.99", "Al -2.30 -3.31 0.00", "Al 1.15 -3.31 -2.00", "Al 2.36 3.28 0.00", "Al -0.03 0.02 4.04", "Al -0.03 0.02 -4.04"]}}, "run_times": ["r²SCAN relaxation of the host alone in the dipole's cell, with a search for lower electronic states, in our DFT code (576 atoms): 28 s on one H100.", "a search of a defect's sites and shapes, with the learned potential PET-MAD, 2 runs (576 atoms): 133 to 256 s each on 16 vCPUs (AMD EPYC, Intel Xeon).", "r²SCAN relaxation of the defect in the dipole's cell, with a search for lower electronic states, in our DFT code, 15 runs (576 atoms): 28 to 151 s each on one H100.", "relaxations with a learned potential, and not DFT, 9 runs (576 atoms): 3 to 11 s each on one shared H100.", "r²SCAN relaxation of the host after the guest has left, in the dipole's cell, with a search for lower electronic states, in our DFT code (576 atoms): 42 s on one H100.", "HSE06 single point of the defect in the dipole's cell, with a search for lower electronic states, in our DFT code, 3 runs (576 atoms): 49 to 53 s each on one H100.", "HSE06 single point of the host alone in the dipole's cell, with a search for lower electronic states, in our DFT code (576 atoms): 48 s on one H100.", "r²SCAN relaxation of carriers that the clean core traps, in the dipole's cell, with a search for lower electronic states, in our DFT code, 2 runs (576 atoms): 27 to 141 s each on one H100.", "HSE06 single point of carriers that the clean core traps, in the dipole's cell, with a search for lower electronic states, in our DFT code (576 atoms): 49 s on one H100.", "dielectric-dependent r²SCAN hybrid single point of the defect in the dipole's cell, with a search for lower electronic states, in our DFT code (576 atoms): 71 s on one H100.", "dielectric-dependent r²SCAN hybrid single point of the host alone in the dipole's cell, with a search for lower electronic states, in our DFT code (576 atoms): 67 s on one H100.", "r²SCAN relaxation of the host alone in the perfect supercell, with a search for lower electronic states, in our DFT code (576 atoms): 24 s on one H100.", "r²SCAN relaxation of the defect in the perfect supercell, with a search for lower electronic states, in our DFT code, 8 runs (576 atoms): 27 to 69 s each on one H100.", "HSE06 single point of the defect in the perfect supercell, with a search for lower electronic states, in our DFT code, 3 runs (576 atoms): 54 to 59 s each on one H100.", "HSE06 single point of the host alone in the perfect supercell, with a search for lower electronic states, in our DFT code (576 atoms): 50 s on one H100.", "dielectric-dependent r²SCAN hybrid single point of the defect in the perfect supercell, with a search for lower electronic states, in our DFT code (576 atoms): 69 s on one H100.", "dielectric-dependent r²SCAN hybrid single point of the host alone in the perfect supercell, with a search for lower electronic states, in our DFT code (576 atoms): 72 s on one H100."]}